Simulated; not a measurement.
{"formula": "YMg3Ag2", "space_group": "C2/m", "property": "plasma frequency and Fermi velocity", "method": {"name": "r²SCAN", "program": "The DFT code and BoltzTraP2 26.3.1", "known_error": "In our tests on 28 metals, its plasma frequencies missed the measured ones by 13% in the median and were mostly too high, most of all in the magnets Fe and FeSn, at 1.7 and 2.6 times the measured."}, "notes": ["BoltzTraP2 interpolated the bands from 5096 irreducible k-points. The sums over the Fermi surface are at 300 K, without spin–orbit coupling. The plasma frequency is Drude's, unscreened. All electrons are taken to have one mean free path λ, which isn't calculated. Correlations that make electrons heavier are left out."], "values": {"plasma_frequency_eV": 4.33, "rms_fermi_velocity_1e5_m_per_s": 5.32, "resistivity_times_mean_free_path_1e-16_ohm_m2": 15.5, "lowest_plasma_frequency_eV": 3.52, "highest_plasma_frequency_eV": 5.41, "resistivity_times_mean_free_path_along_best_axis_1e-16_ohm_m2": 10.5, "resistivity_times_mean_free_path_along_worst_axis_1e-16_ohm_m2": 22.5}, "structure": {"cell": {"a": 16.296, "b": 4.33, "c": 8.282, "beta": 112.42}, "sites": [["Y", "4i", 0.1186, 0, 0.1516], ["Mg", "4i", 0.053, 0, 0.6884], ["Mg", "4i", 0.3137, 0, 0.1021], ["Mg", "4i", 0.347, 0, 0.5086], ["Ag", "4i", 0.2335, 0, 0.7222], ["Ag", "4i", 0.4929, 0, 0.1627]], "relaxed_in": "r²SCAN", "starting_structure": "a calculated one from the Alexandria database"}, "ground_state": {"method": "r²SCAN", "program": "dft", "energy_above_hull_meV_per_atom": 70, "magnetic_order": "none"}, "notes_on_the_results": {"notes": ["The plasma frequency is 5.41 eV along b, 3.82 at 4° from the normal to the ab plane and 3.52 at 4° from a, with a root mean square of 4.33. On their own k-mesh, these sums have 0.57 states per eV and atom at the Fermi level.", "The resistivity times λ is 10.5 × 10⁻¹⁶ Ω m² along b, 18.8 at 21° from [101] and 22.5 at 18° from [10−1], with a harmonic mean of 15.5."]}, "run_times": {"this_property": ["r²SCAN single point with band energies, 14 runs (12 atoms, 200 k-points): from 6 s (bands at 91 k-points) to 53 s (bands at 898 k-points) on 16 vCPUs, summing to 7.5 min.", "BoltzTraP2, band interpolation and Boltzmann transport, 4 runs (12 atoms, 8 bands): from 5 s (239 irreducible k-points) to 21 s (1,796 irreducible k-points) on 4 vCPUs (AMD EPYC), summing to 37 s.", "BoltzTraP2, band interpolation and Boltzmann transport (12 atoms, 8 bands, 5,096 irreducible k-points): 77 s on 32 vCPUs (AMD EPYC).", "Together these used 2.7 vCPU-hours."]}}